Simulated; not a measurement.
{"formula": "Al5As3S3", "space_group": "Pmm2", "property": "point defect", "of": {"defect": "interstitial As"}, "method": {"name": "HSE06 supercell at one k-point, with the atoms held where r²SCAN left them after a search in PBEsol, and corrected for its size", "program": "VASP 6.6.1, with our DFT code for the band gap and the permittivities, and pydefect 0.10.1 for the correction"}, "notes": ["Charges from +3 to −3 were calculated, in a supercell of 55 atoms whose images lie 9.6 Å apart. There, at one mean-value k-point, away from Γ, VASP relaxed 32 defect structures with PBEsol, and then, with r²SCAN, the best at each charge that the defect held. A relaxation stops, often at its first step in the second functional, once it is predicted to gain under 4 meV more in the first or 8 meV in the second, and that gain is counted. One that runs out of steps may have up to 50 meV left. The size correction (after Kumagai and Oba) uses a static permittivity of 8.0 to 9.6 by axis.", "Each charge's spin was chosen at a k-point that splits degenerate levels, and in PBEsol unless another came close there, so a higher one may be the true one. Only its likeliest places were calculated, so a lower one may have been missed. Only the nearest neighbours are listed, so longer bonds may be left out.", "The remaining notes are on the crystal's structure and ground state.", "The gap in r²SCAN is typically 20 to 30% too narrow, by our tests."], "caution": "Some of these results are doubtful; see the notes after them.", "values": {"host_band_gap_eV": 2.31, "stable_charges": [2, 1, -1], "further_charges_may_be_stable": true, "transition_levels": [{"charges": "+2/+1", "above_valence_band_eV": 0.18, "below_conduction_band_eV": 2.13}, {"charges": "+1/-1", "above_valence_band_eV": 1.42, "below_conduction_band_eV": 0.88}]}, "structure": {"cell": {"a": 3.878, "b": 11.617, "c": 5.583}, "sites": [["Al", "1a", 0, 0, 0], ["Al", "2g", 0, 0.3462, 0.0311], ["Al", "2h", 0.5, 0.1755, 0.5045], ["As", "1c", 0.5, 0, 0.2621], ["As", "2g", 0, 0.178, 0.7641], ["S", "1b", 0, 0.5, 0.8066], ["S", "2h", 0.5, 0.3367, 0.2687]], "relaxed_in": "r²SCAN", "starting_structure": "a calculated one, made by putting other elements into a structure from the Materials Project or the Crystallography Open Database and relaxing it with the learned potential PET-OMat"}, "ground_state": {"method": "r²SCAN", "program": "our DFT code", "energy_above_hull_meV_per_atom": 25, "magnetic_order": "none"}, "notes_on_the_results": {"notes": ["VASP then ran HSE06 on four of the defect's structures and on the perfect cell, with the atoms held. Those are the states that were stable in r²SCAN or might become so, and the hybrid hasn't tested any other charge. The valence-band top is the perfect cell's highest level, moved by r²SCAN's step from its k-point to the true top, and the gap of 2.3 eV is HSE06's by our DFT code.", "As the Fermi level rises through the gap, the defect's charge goes from +2 to +1, then −1. (+2/+1) lies 0.18 eV above the valence-band top and 2.13 eV below the conduction-band bottom. (+1/−1) lies 1.42 eV above the valence-band top and 0.88 eV below the conduction-band bottom. It takes more than one electron at once, but there the charge 0 lies 0.03 eV higher, so near that a negative U isn't shown.", "Counting from the valence-band top, the study from r²SCAN's energies, in the same gap, has (+2/+1) at 0.23 eV; (+1/0) at 1.36 eV; (0/−1) at 1.40 eV.", "At a charge of −1, it has 2 S at 2.36 to 2.81 Å and 2 Al at 2.46 Å, and one S atom has moved 1.0 Å away from it. At a charge of +1, it has 3 S at 2.36 to 2.85 Å. At a charge of +2, with one unpaired electron and 74% of the atoms' spin on one As, it has 3 S at 2.34 to 2.85 Å.", "That near the valence-band top, and at so high a charge, (+2/+1) may not lie in the gap at all, given the error of the correction for the cell's size."], "on_the_method": {"known_error": "This sort of defect wasn't checked systematically, but donors' levels deeper than 0.1 eV were 0.3 eV from measured ones on average, and anion vacancies' 0.5 eV."}}, "run_times": {"this_property": ["Our DFT code, r²SCAN single point (11 atoms, 32 k-points): 7 s on 4 vCPUs (AMD EPYC).", "Our DFT code, HSE06 single point with band energies (11 atoms, 32 k-points, bands at 4 k-points): 83 s on 16 vCPUs (AMD EPYC).", "Our DFT code, r²SCAN single point with band energies (11 atoms, 72 k-points, bands at 4 k-points): 14 s on 4 vCPUs (AMD EPYC).", "Our DFT code, r²SCAN DFPT Γ-point phonons, permittivity and Born charges with their ground state (11 atoms, 64 k-points, further k-points of its own for the field's response): 47 s on 16 vCPUs (AMD EPYC).", "pydefect, finite-size charge corrections, 39 runs: 2 to 4 s each on 4 vCPUs, summing to 88 s.", "Its runs, timed or not, include those on the perfect crystal, and the semilocal search for the defect's structures."]}}